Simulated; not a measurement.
{"formula": "C3H8N4O2", "space_group": "P2_1/c", "property": "refractive index and optical absorption", "method": {"name": "r²SCAN+rVV10 by independent particles, moved to HSE06's gap, without excitons, local fields, phonons or spin–orbit coupling", "program": "dft", "known_error": "In our tests on three crystals of molecules or rare-gas atoms the refractive index was 6 to 9% too high, partly because their relaxed cells are denser than the measured ones."}, "notes": ["Local fields, which are strong in a molecule or a molecular ion, would lower the index most along its bonds, and can halve the birefringence, though they hardly changed a carbonate's.", "The onsets rest on HSE06's gap, which is too narrow in such crystals, and leave out excitons, which lower a real edge and so take back much of that error, or reverse it. In our two tests, that gap lay 0.3 and 0.4 eV above the measured edge of absorption.", "Coordinates of k are in the reciprocal axes of the conventional cell.", "The remaining notes are on the crystal's structure and ground state.", "In a crystal of molecules, the gap in r²SCAN+rVV10 was typically 35 to 45% narrower than by G₀W₀ in our tests."], "caution": "The crystal's structure or ground state is in some doubt; see the notes after the results.", "structure": {"cell": {"a": 4.004, "b": 15.74, "c": 9.497, "beta": 108.57}, "sites": [["C", "4e", 0.1683, 0.0988, 0.399], ["C", "4e", 0.2491, 0.0716, 0.2596], ["C", "4e", 0.2129, 0.6241, 0.4625], ["H", "4e", 0.1006, 0.2224, 0.1526], ["H", "4e", 0.0327, 0.1599, 0.3826], ["H", "4e", 0.0037, 0.0518, 0.4295], ["H", "4e", 0.1904, 0.5046, 0.3886], ["H", "4e", 0.2233, 0.7462, 0.5163], ["H", "4e", 0.3836, 0.0104, 0.2767], ["H", "4e", 0.4248, 0.1173, 0.2329], ["H", "4e", 0.4125, 0.1057, 0.4917], ["O", "4e", 0.0593, 0.121, 0.7243], ["O", "4e", 0.426, 0.225, 0.8067], ["N", "4e", 0.0618, 0.5617, 0.3697], ["N", "4e", 0.088, 0.7027, 0.4421], ["N", "4e", 0.327, 0.1499, 0.8178], ["N", "4e", 0.4973, 0.0972, 0.9251]], "relaxed_in": "r²SCAN+rVV10", "starting_structure": "a measured one from the Crystallography Open Database"}, "values": {"refractive_index_at_long_wavelengths": 1.7, "electronic_permittivity": 2.89, "refractive_index_at_589_nm": 1.74, "refractive_index_at_589_nm_by_polarisation": {"at 33° from a": 1.5, "along b": 1.77, "at 51° from c": 1.93}, "birefringence_at_long_wavelengths": 0.376, "birefringence_at_589_nm": 0.429, "abbe_number": 24, "onset_of_direct_absorption_at_1_per_μm_eV": 4.51, "onset_above_band_gap_eV": 0.04, "onset_of_direct_absorption_at_10_per_μm_eV": 4.59, "direct_absorption_at_589_nm_per_μm": 0, "efficiency_of_an_ideal_solar_cell_0.5_μm_thick_by_direct_absorption_percent": 0.0}, "ground_state": {"method": "r²SCAN+rVV10", "program": "dft", "energy_above_hull_meV_per_atom": 324, "magnetic_order": "none"}, "notes_on_the_results": {"notes": ["Every transition is moved up by 1.01 eV, which makes the least direct gap 4.49 eV, as in HSE06. That is also its band gap, to within 0.02 eV.", "The transition across r²SCAN+rVV10's least direct gap, at a point near k = (0.48, 0, −0.61), is weak: its Kane energy 2|p|²/m is 0.01 eV, as a mean over polarisations. The first transition at that point whose mean Kane energy is 1 eV or more lies 0.14 eV higher.", "Some polarisation reaches 1 per μm at 4.51 eV, and at 4.76 eV all of them do, a spread of 0.26 eV. The first polarisation lies at 45° from c and the last at 26° from a, 89° apart.", "Up to 11 eV, the mean ε₂, smoothed by 0.1 eV, has 6 peaks, of which the lowest in energy and the most prominent are 3.7 at 4.8 eV, 3.1 at 5.5 eV, 2.2 at 6.4 eV and 1.5 at 8.0 eV.", "The remaining notes are on the crystal's structure and ground state.", "Its volume ends 8% smaller and its cell's a ends 7% shorter than in the measured structure from which it began. The calculation leaves out thermal and zero-point expansion."]}, "run_times": {"this_property": ["HSE06 single point with band energies (68 atoms, 10 k-points, bands at 9 k-points): 54 s on 16 vCPUs (Intel Xeon).", "r²SCAN+rVV10 single point with independent-particle optics (68 atoms, 32 k-points, 253 bands, k·p interpolation between the k-points): 46 s on 16 vCPUs (Intel Xeon).", "r²SCAN+rVV10 single point with independent-particle optics (68 atoms, 32 k-points, 1 k-point for the optics, 91 empty bands): 51 s on 16 vCPUs (Intel Xeon).", "Together these used 40 vCPU-minutes."]}}